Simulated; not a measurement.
{"formula": "BaSiTeO6", "space_group": "P312", "property": "refractive index and optical absorption", "method": {"name": "r²SCAN by independent particles, moved to HSE06's gap, without excitons, local fields, phonons or spin–orbit coupling", "program": "dft", "known_error": "In our tests on 54 crystals with direct gaps over 1.2 eV, it missed the refractive index measured below the gap by 3% on average, while Abbe numbers were about a quarter too high, and absorption near the edge was often only half the measured."}, "notes": ["If p, d or f levels of Te form a band edge, spin–orbit coupling mixes them, which can brighten a weak or forbidden transition, though not one that parity forbids, and can shrink the spread between polarisations.", "The remaining notes are on the crystal's structure and ground state.", "The gap in r²SCAN is typically 20 to 30% too narrow, by our tests."], "structure": {"cell": {"a": 4.98, "c": 5.849}, "sites": [["Ba", "1a", 0, 0, 0], ["Si", "1d", "1/3", "2/3", 0.5], ["Te", "1f", "2/3", "1/3", 0.5], ["O", "6l", 0.0185, 0.3964, 0.6794]], "relaxed_in": "r²SCAN", "starting_structure": "a calculated one, made by putting other elements into a structure from the Materials Project or the Crystallography Open Database and relaxing it with the learned potential PET-OMat"}, "values": {"refractive_index_at_long_wavelengths": 1.77, "electronic_permittivity": 3.14, "refractive_index_at_589_nm": 1.79, "refractive_index_at_589_nm_by_polarisation": {"across c": 1.81, "along c": 1.77}, "birefringence_at_long_wavelengths": 0.035, "birefringence_at_589_nm": 0.038, "abbe_number": 51, "onset_of_direct_absorption_at_1_per_μm_eV": 5.69, "onset_above_band_gap_eV": 0.4, "onset_of_direct_absorption_at_10_per_μm_eV": 6.04, "direct_absorption_at_589_nm_per_μm": 0, "efficiency_of_an_ideal_solar_cell_0.5_μm_thick_by_direct_absorption_percent": 0.0}, "ground_state": {"method": "r²SCAN", "program": "dft", "energy_above_hull_meV_per_atom": 18, "magnetic_order": "none"}, "notes_on_the_results": {"notes": ["Every transition is moved up by 1.08 eV, which makes the least direct gap 5.50 eV, as in HSE06. The band gap in HSE06 is 5.29 eV, and without phonons nothing is absorbed between the two.", "The transition across r²SCAN's least direct gap, at Γ, is weak: its Kane energy 2|p|²/m is 0.07 eV, as a mean over polarisations (0.10 across c and 0.00 along c). That is summed over the 2 transitions within about 0.03 eV of the lowest. The first transition at that point whose mean Kane energy is 1 eV or more lies 0.37 eV higher.", "Some polarisation reaches 1 per μm at 5.64 eV, and at 5.76 eV all of them do, a spread of 0.12 eV. By axis, it is first reached at 5.64 eV across c and 5.76 eV along c.", "Up to 13 eV, the mean ε₂, smoothed, has peaks of 2.3 at 6.6 eV and 4.7 at 11.8 eV.", "The onsets share the error of HSE06's gap. In our tests on crystals other than halides to which it gave 4 to 6 eV, HSE06 missed 14 measured band gaps by 0.4 eV on average, nearly always too narrow, and 28 edges of absorption by as much, either way."]}, "run_times": {"this_property": ["HSE06 single point with band energies (9 atoms, 4×4×4 k-mesh, bands at 1 k-point): 18 s on 16 vCPUs (Intel Xeon).", "r²SCAN single point with independent-particle optics, 2 runs (9 atoms, 150 k-points): 11 s (1 k-point for the optics, 22 empty bands) and 12 min (33 empty bands) on 4 vCPUs (AMD EPYC).", "Together these used 55 vCPU-minutes."]}}